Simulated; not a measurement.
{"formula": "BaMgGe", "space_group": "P4/nmm", "property": "shifts of the vibrations at Γ with pressure", "method": {"name": "harmonic modes at Γ, from force constants by perturbation theory in r²SCAN, in cells with 2% less and more volume, with the shape and atoms relaxed", "program": "The DFT code, with our own scripts for the modes and their slopes", "known_error": "In our only test on a metal, Sb, the slope was nearly twice the measured one, while in 14 insulators without moments, half of 62 measured slopes, all under 10 cm⁻¹ per GPa, were met within 0.4."}, "notes": ["A Grüneisen parameter is −d ln ν/d ln V, and a slope is that times the frequency over the bulk modulus, both at zero pressure and 0 K.", "In our tests, two codes' Grüneisen parameters differed by up to 0.15 for lines above 170 cm⁻¹, and mostly by up to 0.4 for those from 90 to 150, and none under 90 was compared. For a line near 90 cm⁻¹ that pressure softens fast, they were −5.9 and −4.4.", "In our tests on 20 non-magnetic metals in r²SCAN, 1.5 times the k-points along each axis changed the highest line's Grüneisen parameter by 3% or less in 18, and by 10 and 14% in the other two.", "The k-points can move a metal's low modes far: in our tests a denser mesh raised one by half in one metal, and made a large imaginary one real in another."], "caution": "Some of these results are doubtful; see the notes after them.", "structure": {"origin_choice": 2, "cell": {"a": 4.675, "c": 7.899}, "sites": [["Ba", "2c", 0.25, 0.25, 0.3379], ["Mg", "2a", 0.75, 0.25, 0], ["Ge", "2c", 0.25, 0.25, 0.795]], "relaxed_in": "r²SCAN", "starting_structure": "a measured one from the Crystallography Open Database"}, "values": {"highest_mode_slope_cm-1_per_GPa": 4.8, "highest_mode_gruneisen_parameter": 0.64, "least_gruneisen_parameter_of_modes_from_50_cm-1": 0.64, "modes": [{"frequency_cm-1": 74, "symmetry": "Eg", "allowed_in": "Raman", "gruneisen_parameter": 1.1, "slope_cm-1_per_GPa": 2.3, "kinetic_energy_and_motion": "Ba 93%"}, {"frequency_cm-1": 85, "symmetry": "A1g", "allowed_in": "Raman", "gruneisen_parameter": 1.5, "slope_cm-1_per_GPa": 3.8, "kinetic_energy_and_motion": "Ba 97%"}, {"frequency_cm-1": 95, "symmetry": "Eu", "allowed_in": "infrared", "gruneisen_parameter": 1.3, "slope_cm-1_per_GPa": 3.5, "kinetic_energy_and_motion": "Ge 51%, Ba 41%"}, {"frequency_cm-1": 103, "symmetry": "A2u", "allowed_in": "infrared", "gruneisen_parameter": 2.5, "slope_cm-1_per_GPa": 7.5, "kinetic_energy_and_motion": "Ge 60%, Ba 38%"}, {"frequency_cm-1": 113, "symmetry": "Eg", "allowed_in": "Raman", "gruneisen_parameter": 1.8, "slope_cm-1_per_GPa": 5.8, "kinetic_energy_and_motion": "Ge 91%"}, {"frequency_cm-1": 141, "symmetry": "A1g", "allowed_in": "Raman", "gruneisen_parameter": 1.2, "slope_cm-1_per_GPa": 4.9, "kinetic_energy_and_motion": "Ge 97%"}, {"frequency_cm-1": 194, "symmetry": "Eu", "allowed_in": "infrared", "gruneisen_parameter": 1.24, "slope_cm-1_per_GPa": 6.9, "kinetic_energy_and_motion": "Mg 81%, Ge 18%; stretches Mg–Ge"}, {"frequency_cm-1": 217, "symmetry": "B1g", "allowed_in": "Raman", "gruneisen_parameter": 0.82, "slope_cm-1_per_GPa": 5.1, "kinetic_energy_and_motion": "Mg 100%; stretches Mg–Ge"}, {"frequency_cm-1": 240, "symmetry": "Eg", "allowed_in": "Raman", "gruneisen_parameter": 1.25, "slope_cm-1_per_GPa": 8.6, "kinetic_energy_and_motion": "Mg 96%; stretches Mg–Ge"}, {"frequency_cm-1": 261, "symmetry": "A2u", "allowed_in": "infrared", "gruneisen_parameter": 0.64, "slope_cm-1_per_GPa": 4.8, "kinetic_energy_and_motion": "Mg 88%; stretches Mg–Ge"}], "bulk_modulus_GPa": 35, "percent_change_of_axes_for_1_percent_of_volume": {"a": 0.28, "c": 0.44}}, "ground_state": {"method": "r²SCAN", "program": "dft", "energy_above_hull_meV_per_atom": 0, "magnetic_order": "none"}, "notes_on_the_results": {"notes": ["If it's really a metal, free electrons largely hide the infrared lines.", "A separate calculation of its harmonic spectrum, by frozen waves, found no imaginary mode at its own wavevectors.", "The remaining notes are on the crystal's structure and ground state.", "Learned potentials relaxed some other structures of this formula and put them higher, and DFT didn't calculate them, so one may still be lower."]}, "run_times": {"this_property": ["r²SCAN relaxation in a fixed cell, 7 runs (6 atoms, 512 k-points): from 8 s (1 step) to 12 s (4 steps) on 16 vCPUs (AMD EPYC), summing to 69 s.", "r²SCAN DFPT Γ-point phonons with their ground state, 3 runs (6 atoms, 512 k-points): 1.9 to 2.2 min each on 16 vCPUs (AMD EPYC), summing to 6.2 min.", "Together these used 1.9 vCPU-hours."]}}